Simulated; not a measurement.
{"formula": "Sn4Te3Se", "space_group": "Cmmm", "property": "band gap", "method": {"name": "HSE06, without phonons or spin–orbit coupling, but for the values that name the coupling", "program": "dft", "known_error": "In our tests HSE06 closed several narrow gaps, of up to 0.3 eV, and an optical one of 0.75 eV. A zero can also be false where the real crystal has a lower symmetry."}, "notes": ["The calculation keeps the crystal's symmetry, so it could miss a gap that needs orbitals or charges to order, or atoms to pair."], "caution": "The crystal's structure or ground state is in some doubt; see the notes after the results.", "structure": {"cell": {"a": 8.828, "b": 12.493, "c": 4.419}, "sites": [["Sn", "4g", 0.239, 0, 0], ["Sn", "4j", 0, 0.2441, 0.5], ["Te", "2c", 0.5, 0, 0.5], ["Te", "4e", 0.25, 0.25, 0], ["Se", "2d", 0, 0, 0.5]], "relaxed_in": "r²SCAN+rVV10", "starting_structure": "a calculated one from the Alexandria database"}, "values": {"band_gap_eV": 0.0, "band_gap_with_spin_orbit_eV": 0.0}, "ground_state": {"method": "r²SCAN+rVV10", "program": "dft", "energy_above_hull_meV_per_atom": 23, "band_gap_eV": 0.0, "band_gap_with_spin_orbit_eV": 0.0, "magnetic_order": "none"}, "notes_on_the_results": {"notes": ["The valence and conduction bands overlap, by at least 0.07 eV.", "When HSE06 is made self-consistent with spin–orbit coupling, any gap is still under 0.05 eV.", "The remaining notes are on the crystal's structure and ground state.", "The ground state's bands, in r²SCAN+rVV10, touch or overlap only slightly, and that functional can close a real gap."]}, "run_times": {"this_property": ["HSE06 single point with band energies (8 atoms, 54 k-points, bands at 7 k-points): 1.9 min on 16 vCPUs (AMD EPYC).", "HSE06+SOC single point with band energies (8 atoms, 54 k-points, bands at 2 k-points): 2.1 min on 32 vCPUs (AMD EPYC).", "Together these used 99 vCPU-minutes."]}}